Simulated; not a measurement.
{"formula": "RuP2", "space_group": "Pnnm", "property": "relaxed structure and ground state", "method": {"name": "PBEsol", "program": "dft", "in_general": "The crystal is relaxed with density functional theory in a plane-wave PAW code, using PBEsol, a GGA functional, with spin. DFT starts from a learned potential's guess (PET-MAD or PET-OMat) where that lies near the starting structure, and from the starting structure too where the guess goes far. A few collinear magnetic orders are tried wherever a moment survives, and the relaxation keeps the starting symmetry unless such an order lowers it. All this is at 0 K, for perfectly ordered crystals, without zero-point energy, spin–orbit coupling, a Hubbard U or long-range dispersion forces."}, "values": {"volume_Å3_per_atom": 14.28, "density_g_per_cm3": 6.32, "formation_energy_eV_per_atom": -0.704, "band_gap_eV": 0.46, "least_direct_gap_eV": 0.98, "magnetic_order": "none"}, "structure": {"cell": {"a": 5.102, "b": 5.869, "c": 2.862}, "sites": [["Ru", "2a", 0, 0, 0], ["P", "4g", 0.1625, 0.3718, 0]], "relaxed_in": "PBEsol", "starting_structure": "a measured one from the Crystallography Open Database", "before_relaxation": {"space_group": "Pnnm", "cell": {"a": 5.117, "b": 5.892, "c": 2.871}, "sites": [["Ru", "2a", 0, 0, 0], ["P", "4g", 0.1617, 0.3727, 0]]}}, "measured": ["Measured at an unlisted temperature: a = 5.117 Å, b = 5.892 Å and c = 2.871 Å (Acta Chemica Scandinavica A 31, 253, 1977; COD 9009913). The relaxed volume is 1.0% smaller. In the measured cell, the relaxed fractional coordinates put every atom within 0.01 Å of its measured place."], "notes_on_the_results": {"notes": ["Relaxed RuP₂: space group Pnnm, 6 atoms in the primitive cell, 14.28 Å³ per atom, 6.32 g/cm³", "Neighbours: Ru has 6 P (2 at 2.33 and 4 at 2.36 Å) and 2 Ru at 2.86 Å [RuP₆ octahedron, angles 75 to 105°]. P has 1 P at 2.24 Å and 3 Ru (1 at 2.33 and 2 at 2.36 Å).", "Formation energy: −0.704 eV per atom, from hcp Ru (space group P6_3/mmc) and black P (space group Cmce; measured enthalpies start from red P or else from white P, which lies higher).", "Magnetism: no moments survive from a start with parallel spins.", "Band gap (PBEsol): 0.46 eV, indirect, from the zone-boundary point k = (0, 0.5, 0.5) to a point near k = (0, 0, 0.22). The least direct gap is 0.98 eV, at a point near k = (0, 0.26, 0.24). Here k is in the reciprocal axes of the conventional cell."]}, "run_times": {"this_calculation": ["PBEsol single point, 3 runs (6 atoms): from 5 s (108 k-points, spin-polarised) to 7 s (480 k-points) on 4 vCPUs (Intel Xeon), summing to 18 s.", "PBEsol relaxation (6 atoms, 216 k-points, 7 steps): 9 s on 4 vCPUs (Intel Xeon).", "PBEsol single point with band energies, 3 runs (6 atoms, 270 k-points): from 6 s (bands at 47 k-points) to 8 s (bands at 258 k-points) on 4 vCPUs (Intel Xeon), summing to 20 s.", "Together these used 3.1 vCPU-minutes."]}}